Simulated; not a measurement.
{"formula": "Ac2MnSnS6", "space_group": "P2_1/c", "property": "orbital make-up of the electronic states", "method": {"name": "r²SCAN, with Löwdin's projections of the states", "program": "our DFT code", "known_error": "In our tests on 61 crystals, our DFT code and VASP agreed within 0.05 eV on a centre and 1 point on a share nine times in ten, but another choice of orbitals often changes a share by 10 to 60% of itself, and typically moves a centre by 0.1 eV, or by 0.3 for an early metal's d and 0.7 for a metal's p."}, "notes": ["Our DFT code projects the states on free atoms' orbitals, made orthogonal by Löwdin's method, and our own script averages over energy, so counts and shares are approximate.", "A shell's centre is the mean energy of the middle 80% of its filled states, over all its element's atoms, and its marks are the means around their 10% and 90% points. Its count includes its share of the bonds, so a formally empty shell has one too.", "Energies are from the valence-band top, and states are counted down to −12 eV, or −17 for Ac 6d, Sn 5s, Sn 5p and S 3p. A shell may have gaps between its marks, so its centre is a mean and needn't be a level. Weight in a distant band can pull a mark far out, and the centre too.", "The shares of the highest filled and the lowest empty state are means over any states that are degenerate with them. Those within 0.3 eV can differ, since a flatter band nearby can outweigh that state.", "The rest of the states lies in shells that aren't named, such as most elements' outer s, or in no orbital, as between the atoms. Most metals' empty p shells aren't projected on, so their neighbours' counts and shares take in part of that weight.", "The d shell of Ac is wide enough to take in part of the neighbours' states, so its weight in the filled states can be too high.", "The f shell of Ac is empty in the free atom, so its count is mixed in from other states, and its weight in the filled states depends much on the projection.", "These states are calculated without spin–orbit coupling, which would split Sn 5p.", "The remaining notes are on the crystal's structure and ground state.", "r²SCAN can choose the wrong magnetic order, or give one to a crystal that really has none."], "caution": "The crystal's structure or ground state is in some doubt; see the notes after the results.", "structure": {"cell": {"a": 6.702, "b": 7.315, "c": 11.77, "beta": 124.5}, "sites": [["Mn", "2a", 0, 0, 0], ["Ac", "4e", 0.2195, 0.0929, 0.7506], ["Sn", "2d", 0.5, 0, 0.5], ["S", "4e", 0.1376, 0.1885, 0.451], ["S", "4e", 0.263, 0.6906, 0.4527], ["S", "4e", 0.3461, 0.0149, 0.2473]], "relaxed_in": "r²SCAN", "starting_structure": "a calculated one from the Alexandria database"}, "values": {"filled_shells": {"Mn 3d": {"electrons_per_atom": 5.3, "centre_eV": -2.84, "lower_mark_eV": -4.2, "upper_mark_eV": -0.9}, "Ac 6d": {"electrons_per_atom": 1.7, "centre_eV": null, "lower_mark_eV": null, "upper_mark_eV": -1.5}, "Ac 5f": {"electrons_per_atom": 0.4, "centre_eV": -2.69, "lower_mark_eV": -7.9, "upper_mark_eV": -1.1}, "Sn 5s": {"electrons_per_atom": 1.2, "centre_eV": -8.3, "lower_mark_eV": -13.4, "upper_mark_eV": -3.8}, "Sn 5p": {"electrons_per_atom": 1.9, "centre_eV": null, "lower_mark_eV": null, "upper_mark_eV": -2.5}, "S 3p": {"electrons_per_atom": 4.7, "centre_eV": -2.52, "lower_mark_eV": -4.9, "upper_mark_eV": -1.1}}, "shares_within_0.3_eV_of_the_valence_band_top_percent": {"S 3p": 59, "Mn 3d": 28, "Ac 6d": 2, "Sn 5s": 2, "Sn 5p": 2, "Ac 5f": 2, "the rest": 5}, "shares_within_0.3_eV_of_the_conduction_band_bottom_percent": {"S 3p": 38, "Sn 5s": 32, "Mn 3d": 10, "Ac 6d": 7, "Ac 5f": 2, "Sn 5p": 1, "the rest": 11}, "shares_of_the_highest_filled_state_percent": {"S 3p": 64, "Mn 3d": 29, "Ac 5f": 2, "Sn 5s": 1, "Ac 6d": 1, "the rest": 3}, "shares_of_the_lowest_empty_state_percent": {"S 3p": 33, "Sn 5s": 31, "Mn 3d": 21, "Ac 6d": 5, "Ac 5f": 2, "the rest": 7}}, "ground_state": {"method": "r²SCAN", "program": "our DFT code", "energy_above_hull_meV_per_atom": 2, "magnetic_order": "antiferromagnetic"}, "notes_on_the_results": {"notes": ["Part of Ac 6d lies far down, among the s bands, which pull its lower mark down to −12.5 eV, and can pull its centre too, which comes out at −4.56 eV, so neither is given as a value.", "Part of Sn 5p lies far down, among the s bands, which pull its lower mark down to −13.2 eV, and can pull its centre too, which comes out at −6.54 eV, so neither is given as a value.", "The remaining notes are on the crystal's structure and ground state.", "Without a U, the gap in r²SCAN of a compound with moments on an open d shell can be several times too narrow."]}, "run_times": {"this_property": ["Our DFT code, r²SCAN single point with density of states (20 atoms, 60 k-points, 432-point k-mesh for the density of states, spin-polarised): 6.3 min on 16 vCPUs (Intel Xeon)."]}}